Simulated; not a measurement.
{"formula": "CsRb2K2ReO6", "space_group": "C2/m", "property": "Bader charges", "method": {"name": "r²SCAN, with Bader's analysis of the density", "program": "our DFT code", "known_error": "In our tests on over 100 crystals, our DFT code's and VASP's mean charges of an element differed by 0.01 e in the median, and by about 0.3 e at most, in perchlorates, where our DFT code's match a calculation with all the electrons."}, "notes": ["A Bader charge is not an oxidation state: in a salt it's usually smaller, and in an alloy it also counts how the atoms share the space.", "Our own script averages the atoms' charges, and gives any maximum of the density on a bond between two like atoms of a non-metal or metalloid to those atoms.", "The values leave out spin–orbit coupling.", "The remaining notes are on the crystal's structure and ground state.", "The gap in r²SCAN is typically 20 to 30% too narrow, by our tests."], "values": {"mean_charges_e": {"Cs": 0.83, "Rb": 0.83, "K": 0.84, "Re": 3.07, "O": -1.21}, "mean_basin_volumes_Å3": {"Cs": 31.7, "Rb": 24.9, "K": 18.9, "Re": 8.9, "O": 15.4}}, "structure": {"cell": {"a": 6.481, "b": 10.991, "c": 6.476, "beta": 107.17}, "sites": [["Cs", "2a", 0, 0, 0], ["Rb", "4g", 0, 0.3324, 0], ["K", "4h", 0, 0.1661, 0.5], ["Re", "2d", 0, 0.5, 0.5], ["O", "4i", 0.3188, 0, 0.684], ["O", "8j", 0.1747, 0.3777, 0.6736]], "relaxed_in": "r²SCAN", "starting_structure": "a calculated one from the Open Quantum Materials Database"}, "ground_state": {"method": "r²SCAN", "program": "our DFT code", "energy_above_hull_meV_per_atom": 9, "magnetic_order": "none"}, "run_times": {"this_property": ["Our DFT code, r²SCAN single point with Bader charges (12 atoms, 192 k-points): 17 s on 4 vCPUs (AMD EPYC)."]}}